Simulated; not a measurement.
{"formula": "ZnAlON", "space_group": "Pmc2_1", "property": "point defect", "of": {"defect": "F on O's site"}, "method": {"name": "r²SCAN supercell at one k-point, searched from several starting structures in PBEsol, relaxed in VASP, given its energies by single points in our DFT code, corrected for its size, and set against HSE06's band edges", "program": "VASP 6.6.1 for the supercells' structures, with our DFT code for their energies, our DFT code for the band edges and the permittivity, and pydefect 0.10.1 for the correction", "known_error": "Twenty donors' levels were 0.15 eV from measured ones on average, but the seven deeper than 0.1 eV were 0.4 off and the worst 1.4; formation energies were 0.5 eV off for Schottky and Frenkel pairs, nearly all in halides, and a like calculation of neutral oxygen vacancies was 0.8 eV off. All those tests but the oxygen vacancies' had VASP's energies for the supercells, and not our DFT code's. The cells weren't relaxed again in our DFT code, which would usually change the energies only slightly."}, "notes": ["Charges from +1 to −1 were calculated, in a supercell of 64 atoms whose images lie 9.8 Å apart. There, at one mean-value k-point, away from Γ, VASP relaxed eleven defect structures with PBEsol, and then, with r²SCAN, the best at each charge that the defect held. A relaxation stops, often at its first step in the second functional, once it is predicted to gain under 4 meV more in the first or 8 meV in the second, and that gain is counted. One that runs out of steps may have up to 50 meV left. The size correction (after Kumagai and Oba) uses a static permittivity of 8.4 to 10.0 by axis.", "The remaining notes are on the crystal's structure and ground state.", "The gap of an oxide of Zn, Cd, In or tetravalent Sn in r²SCAN is often half the real one."], "caution": "Some of these results are doubtful; see the notes after them.", "structure": {"cell": {"a": 3.146, "b": 5.514, "c": 5.084}, "sites": [["Zn", "2a", 0, 0.1504, 0], ["Al", "2b", 0.5, 0.3352, 0.4872], ["O", "2b", 0.5, 0.3609, 0.8456], ["N", "2a", 0, 0.1899, 0.3849]], "relaxed_in": "r²SCAN", "starting_structure": "a calculated one from the Open Quantum Materials Database"}, "values": {"host_band_gap_eV": 3.44, "stable_charges": [1, 0], "transition_levels": [{"charges": "+1/0", "above_valence_band_eV": 3.4, "below_conduction_band_eV": 0.05, "kind": "shallow donor"}], "formation_energy_with_fermi_level_at_valence_band_top_eV": {"+1": -1.11, "0": 2.28, "-1": 6.44}, "formation_energy_with_fermi_level_in_mid_gap_eV": 0.61, "growth_for_these_energies": {"chemical_potentials_from_elements_at_0_K_eV": {"F": -4.12, "O": -3.52}, "in_equilibrium_with": ["elemental Zn", "solid AlN from the Materials Project", "solid ZnAl₂O₄ from the Materials Project", "solid AlF₃ from the Materials Project"]}}, "ground_state": {"method": "r²SCAN", "program": "our DFT code", "energy_above_hull_meV_per_atom": 0, "magnetic_order": "none"}, "notes_on_the_results": {"notes": ["Aligned by the mean electrostatic potential, HSE06's valence-band top lies 0.74 eV below r²SCAN's, and its conduction-band bottom 0.20 eV above r²SCAN's, whose gap is 2.50 eV with the supercell's settings. Unless it is said below, a deep level stays put while those edges move, so its depth changes by that edge's shift.", "The formation energies and levels are from single points in our DFT code with r²SCAN, at the same k-point, on the structures that VASP relaxed: the perfect cell's and the defect's at charges of +1 and −1. The elements' energies are our DFT code's too, as the chemical potentials are. The structures, the spins, the orbitals that decide which states count and the band masses are VASP's. So are r²SCAN's own gap and band edges above.", "The level (+1/0) is shallow: no deeper state of its electron was found by a search that began in PBEsol, and a hydrogen-like model with a calculated band mass of 0.28 free-electron masses binds it by roughly 0.047 eV. No negative state was found to be stable in the gap (though the crossing (+1/−1) lies only 0.34 eV inside the conduction band).", "At a charge of +1, it has 2 Al at 1.89 Å, where O had 2 Al at 1.83 Å and 2 Zn at 2.11 Å (of which 2 Zn are now 2.47 Å away).", "At a charge of −1 it or the atoms near it can rearrange, but the best such structure that was found misses being stable by 0.72 eV where it comes nearest: it has 2 Al at 1.74 to 1.79 Å, where O had 2 Al at 1.83 Å and 2 Zn at 2.11 Å (of which 2 Zn are now 2.49 to 2.75 Å away), and lies 0.9 Å off the site.", "By these energies the crystal can't form from N₂ and O₂ at 1000 K and 1 bar (−1.03 eV for N and −1.10 eV for O), so the growth that needs the least of those gases is taken, whether or not it is the best.", "With the Fermi level less than 1.11 eV above the valence-band top its energy is below zero, so it would form until it had pushed the Fermi level back.", "Only the nearest neighbours are listed, so longer bonds may be left out. HSE06 often makes so wide a gap too narrow, by a few tenths of an eV or, in the widest, by over 2 eV, so levels may lie further from one edge or both than is given, and one just inside the true gap may be missed. The edges' error also passes into the formation energies of charged states, and of those with a shallow or localised carrier."]}, "run_times": {"this_property": ["Our DFT code, r²SCAN single point (8 atoms, 108 k-points): 6 s on 4 vCPUs (AMD EPYC).", "Our DFT code, HSE06 single point with band energies (8 atoms, 108 k-points, bands at 4 k-points): 34 s on 16 vCPUs (AMD EPYC).", "Our DFT code, r²SCAN single point with band energies (8 atoms, 250 k-points, bands at 4 k-points): 9 s on 4 vCPUs (AMD EPYC).", "Our DFT code, r²SCAN DFPT Γ-point phonons, permittivity and Born charges with their ground state (8 atoms, 168 k-points, further k-points of its own for the field's response): 18 s on 16 vCPUs (AMD EPYC).", "pydefect, finite-size charge corrections, 10 runs: 2 to 3 s each on 4 vCPUs (AMD EPYC), summing to 28 s.", "Our DFT code, r²SCAN single point, 3 runs (64 atoms, 1 k-point): from 11 s (charged cell) to 25 s on 4 vCPUs (Intel Xeon), summing to 50 s.", "Its runs, timed or not, include those on the perfect crystal, and any on an element, but not those behind its hull of competing phases."]}}